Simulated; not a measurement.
{"formula": "C10H8N4O6V", "space_group": "P2_1", "property": "band gap", "method": {"name": "HSE06, without phonons or spin–orbit coupling", "program": "dft", "known_error": "In our tests on seven magnetic oxides of Ti or V, HSE06's gap was 0.9 to 2.2 eV wider than the measured one."}, "notes": ["The least direct gap is taken within one spin.", "Excitations within a partly filled d shell can absorb light far below this gap.", "Coordinates of k are in the reciprocal axes of the conventional cell.", "The remaining notes are on the crystal's structure and ground state.", "r²SCAN+rVV10 can choose the wrong magnetic order, or give one to a crystal that really has none."], "caution": "The crystal's structure or ground state is in some doubt; see the notes after the results.", "structure": {"cell": {"a": 5.805, "b": 12.875, "c": 8.29, "beta": 105.64}, "sites": [["V", "2a", 0.0149, 0.0018, 0.3815], ["C", "2a", 0.117, 0.2122, 0.9024], ["C", "2a", 0.1414, 0.2954, 0.8016], ["C", "2a", 0.1633, 0.8786, 0.123], ["C", "2a", 0.185, 0.795, 0.0235], ["C", "2a", 0.3117, 0.9745, 0.1415], ["C", "2a", 0.336, 0.469, 0.2408], ["C", "2a", 0.3805, 0.1109, 0.6107], ["C", "2a", 0.3557, 0.8295, 0.581], ["C", "2a", 0.4339, 0.3001, 0.3019], ["C", "2a", 0.4566, 1.0002, 0.6427], ["O", "2a", 0.1968, 0.4518, 0.5564], ["O", "2a", 0.1624, 0.122, 0.5178], ["O", "2a", 0.1915, 0.5995, 0.788], ["O", "2a", 0.2768, 0.038, 0.2493], ["O", "2a", 0.4516, 0.9862, 0.0522], ["O", "2a", 0.4835, 0.6817, 0.3271], ["N", "2a", 0.002, 0.878, 0.2123], ["N", "2a", 0.0474, 0.7113, 0.0122], ["N", "2a", 0.2811, 0.3694, 0.2126], ["N", "2a", 0.3037, 0.93, 0.5545], ["H", "2a", 0.1143, 0.6328, 0.8698], ["H", "2a", 0.2334, 0.145, 0.9144], ["H", "2a", 0.2715, 0.2949, 0.7294], ["H", "2a", 0.2151, 0.5271, 0.1694], ["H", "2a", 0.2307, 0.7728, 0.5106], ["H", "2a", 0.3389, 0.5625, 0.855], ["H", "2a", 0.317, 0.7963, 0.9526], ["H", "2a", 0.3901, 0.2183, 0.2806]], "relaxed_in": "r²SCAN+rVV10", "starting_structure": "a measured one from the Crystallography Open Database"}, "values": {"band_gap_eV": 3.1, "gap_type": "between opposite spins", "valence_top_at": "zone-boundary point k = (0.5, 0, −0.5)", "conduction_bottom_at": "zone-boundary point k = (0.5, 0, −0.5)", "least_direct_gap_eV": 3.33, "least_direct_gap_at": "zone-boundary point k = (0.5, 0, 0)", "sizes_of_the_largest_moments_within_atomic_spheres_μB": {"V": 0.68, "O": 0.11}}, "ground_state": {"method": "r²SCAN+rVV10", "program": "dft", "energy_above_hull_meV_per_atom": 219, "band_gap_eV": 1.41, "magnetic_order": "ferromagnetic", "kind_of_order_is_decided_in_this_method": false}, "notes_on_the_results": {"notes": ["The valence top is in the majority spin, and the conduction bottom in the other.", "The remaining notes are on the crystal's structure and ground state.", "Its volume ends 6% smaller than in the measured structure from which it began. The calculation leaves out thermal and zero-point expansion.", "The magnetic order is undecided, since the lowest states are too close to rank with confidence."]}, "run_times": {"this_property": ["HSE06 single point with band energies (58 atoms, 12 k-points, bands at 7 k-points, spin-polarised): 3.8 min on 16 vCPUs (Intel Xeon)."]}}